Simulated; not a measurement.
{"formula": "CsCrAs2O7", "space_group": "P2_1/c", "property": "electric field gradients and quadrupole couplings", "method": {"name": "r²SCAN+U (U = 1 eV on Cr)", "program": "dft", "known_error": "In our tests on 74 crystals, none a known magnet or with a U, 83 quadrupole couplings lay typically 10% from the measured ones, but small ones can be far off, and in four salts with nearly degenerate d orbitals Fe's Mössbauer splittings were mostly 1.6 to 3 times too large."}, "notes": ["The gradients are for atoms at rest. Vzz is the tensor's principal value of largest size. A coupling is the size of eQVzz/h, for the isotope's tabulated quadrupole moment Q (Stone, IAEA, INDC(NDS)-0833, 2021). A site's number counts its element's sites in the structure's order.", "The gradients are those of the magnetic state, whose order, uneven filling of the orbitals or slight distortion can give a site a gradient or an asymmetry that the structure's symmetry forbids. Where it makes a site's atoms differ, the largest is given. An NQR line leaves out the hyperfine field of that order, which would split it.", "The remaining notes are on the crystal's structure and ground state.", "In our tests on oxides, the gap in r²SCAN with a U missed measured ones by 0.5 eV on average, and was about as often too wide as too narrow.", "r²SCAN+U can choose the wrong magnetic order, or give one to a crystal that really has none."], "caution": "Some of these results are doubtful; see the notes after them.", "values": {"sites": {"Cs": {"Vzz_1e21_V_per_m2": -7.79, "asymmetry": 0.71, "isotope": "133Cs", "quadrupole_coupling_size_MHz": 0.646, "highest_NQR_line_MHz": 0.131}, "Cr": {"Vzz_1e21_V_per_m2": -0.7, "asymmetry": 0.57, "isotope": "53Cr", "quadrupole_coupling_size_MHz": 2.55, "highest_NQR_line_MHz": 1.34}, "As1": {"Vzz_1e21_V_per_m2": 10.4, "asymmetry": 0.2, "Vzz_axis": "towards a neighbouring O", "isotope": "75As", "quadrupole_coupling_size_MHz": 78.5, "highest_NQR_line_MHz": 39.5}, "As2": {"Vzz_1e21_V_per_m2": 11.7, "asymmetry": 0.06, "Vzz_axis": "towards a neighbouring O", "isotope": "75As", "quadrupole_coupling_size_MHz": 87.9, "highest_NQR_line_MHz": 44.0}, "O1": {"Vzz_1e21_V_per_m2": 14.3, "asymmetry": 0.24, "isotope": "17O", "quadrupole_coupling_size_MHz": 8.83, "highest_NQR_line_MHz": 2.62}, "O2": {"Vzz_1e21_V_per_m2": 13.3, "asymmetry": 0.31, "isotope": "17O", "quadrupole_coupling_size_MHz": 8.23, "highest_NQR_line_MHz": 2.42}, "O3": {"Vzz_1e21_V_per_m2": 15.2, "asymmetry": 0.08, "isotope": "17O", "quadrupole_coupling_size_MHz": 9.42, "highest_NQR_line_MHz": 2.82}, "O4": {"Vzz_1e21_V_per_m2": 14.7, "asymmetry": 0.18, "isotope": "17O", "quadrupole_coupling_size_MHz": 9.07, "highest_NQR_line_MHz": 2.7}, "O5": {"Vzz_1e21_V_per_m2": 13.4, "asymmetry": 0.82, "isotope": "17O", "quadrupole_coupling_size_MHz": 8.32, "highest_NQR_line_MHz": 2.27}, "O6": {"Vzz_1e21_V_per_m2": 14.3, "asymmetry": 0.29, "isotope": "17O", "quadrupole_coupling_size_MHz": 8.83, "highest_NQR_line_MHz": 2.61}, "O7": {"Vzz_1e21_V_per_m2": 14.0, "asymmetry": 0.3, "isotope": "17O", "quadrupole_coupling_size_MHz": 8.65, "highest_NQR_line_MHz": 2.55}}}, "structure": {"cell": {"a": 7.94, "b": 10.115, "c": 8.685, "beta": 105.92}, "sites": [["Cs", "4e", 0.1792, 0.1965, 0.0441], ["Cr", "4e", 0.2393, 0.6009, 0.2668], ["As", "4e", 0.1358, 0.5895, 0.8408], ["As", "4e", 0.4304, 0.6315, 0.686], ["O", "4e", 0.0169, 0.5074, 0.276], ["O", "4e", 0.0968, 0.7404, 0.7587], ["O", "4e", 0.1523, 0.5804, 0.0334], ["O", "4e", 0.2956, 0.6054, 0.505], ["O", "4e", 0.3372, 0.5361, 0.8134], ["O", "4e", 0.3655, 0.075, 0.7817], ["O", "4e", 0.4414, 0.7116, 0.2531]], "relaxed_in": "r²SCAN+U (U = 1 eV on Cr)", "starting_structure": "a measured one from the Crystallography Open Database"}, "ground_state": {"method": "r²SCAN+U", "program": "dft", "energy_above_hull_meV_per_atom": 0, "magnetic_order": "antiferromagnetic"}, "notes_on_the_results": {"notes": ["By Löwdin's projections, As1's p orbital along the axis of Vzz holds 0.67 electrons, and the two across it 0.66 each on average; As2's p orbital along the axis of Vzz holds 0.66 electrons, and the two across it 0.66 each on average. These counts move charge from anions to cations, so they compare only between sites with like neighbours, and to about 0.03 electron. In our tests an imbalance of under 0.2 electron followed the gradient poorly.", "Where the asymmetry is near 1, Vzz's sign and axis say little."]}, "run_times": {"this_property": ["r²SCAN+U single point with electric field gradients (88 atoms, 36 k-points, spin-polarised): 4.2 min on 16 vCPUs (AMD EPYC).", "r²SCAN+U single point (88 atoms, 36 k-points, spin-polarised): 3.1 min on 32 vCPUs (AMD EPYC).", "Together these used 2.8 vCPU-hours."]}}